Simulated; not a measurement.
{"formula": "AgScTe3", "space_group": "P2_1/m", "property": "orbital make-up of the electronic states", "method": {"name": "r²SCAN+rVV10, with Löwdin's projections of the states", "program": "our DFT code", "known_error": "In our tests on 61 crystals, our DFT code and VASP agreed within 0.05 eV on a centre and 1 point on a share nine times in ten, but another choice of orbitals often changes a share by 10 to 60% of itself, and typically moves a centre by 0.1 eV, or by 0.3 for an early metal's d and 0.7 for a metal's p."}, "notes": ["Our DFT code projects the states on free atoms' orbitals, made orthogonal by Löwdin's method, and our own script averages over energy, so counts and shares are approximate.", "A shell's centre is the mean energy of the middle 80% of its filled states, over all its element's atoms, and its marks are the means around their 10% and 90% points. Its count includes its share of the bonds, so a formally empty shell has one too.", "Energies are from the Fermi level, and states are counted down to −12 eV, or −17 for Sc 3d, Te 5s and Te 5p. A shell may have gaps between its marks, so its centre is a mean and needn't be a level. Weight in a distant band can pull a mark far out, and the centre too.", "Densities of states are of both spins, and are converged to about 5%, except beside narrow peaks and in dips. Those at the Fermi level are averaged over about 0.1 eV, so beside a steep edge they take in its tail.", "The rest of the states lies in shells that aren't named, such as most elements' outer s, or in no orbital, as between the atoms. Most metals' empty p shells aren't projected on, so their neighbours' counts and shares take in part of that weight.", "The d shell of Sc is wide enough to take in part of the neighbours' states, so its weight in the filled states and at the Fermi level can be too high.", "These states are calculated without spin–orbit coupling, which would split Te 5p.", "The remaining notes are on the crystal's structure and ground state.", "r²SCAN+rVV10 puts Cu's and Ag's filled d levels too high, so such a compound's gap is typically 0.6 to 1.1 eV too narrow, and can close."], "structure": {"cell": {"a": 7.643, "b": 4.105, "c": 9.358, "beta": 99.44}, "sites": [["Ag", "2e", 0.1893, 0.25, 0.2566], ["Sc", "2e", 0.6085, 0.25, 0.208], ["Te", "2e", 0.098, 0.25, 0.7469], ["Te", "2e", 0.3344, 0.25, 0.5501], ["Te", "2e", 0.6634, 0.25, 0.9039]], "relaxed_in": "r²SCAN+rVV10", "starting_structure": "a calculated one from the Alexandria database"}, "values": {"filled_shells": {"Ag 4d": {"electrons_per_atom": 9.9, "centre_eV": -4.75, "lower_mark_eV": -5.4, "upper_mark_eV": -3.2}, "Sc 3d": {"electrons_per_atom": 1.8, "centre_eV": -2.66, "lower_mark_eV": null, "upper_mark_eV": -1.0}, "Te 5s": {"electrons_per_atom": 1.8, "centre_eV": -11.69, "lower_mark_eV": -13.2, "upper_mark_eV": -8.3}, "Te 5p": {"electrons_per_atom": 4.5, "centre_eV": -3.28, "lower_mark_eV": -5.6, "upper_mark_eV": -1.2}}, "states_at_the_fermi_level_per_eV_per_atom": 0.084, "mean_states_per_eV_per_atom_in_ranges_from_the_fermi_level": {"−1.5 to 0 eV": 0.38, "−0.3 to 0 eV": 0.044, "0 to 0.3 eV": 0.18, "0 to 1.5 eV": 0.56}, "shares_at_the_fermi_level_percent": {"Te 5p": 68, "Sc 3d": 21, "Te 5s": 4, "Ag 4d": 3, "the rest": 4}, "states_at_the_fermi_level_per_eV_per_atom_of_its_element": {"Ag 4d": 0.011, "Sc 3d": 0.088, "Te 5s": 0.005, "Te 5p": 0.096}}, "ground_state": {"method": "r²SCAN+rVV10", "program": "our DFT code", "energy_above_hull_meV_per_atom": 101, "magnetic_order": "none"}, "notes_on_the_results": {"notes": ["Part of Sc 3d lies far down, among the s bands, which pull its lower mark down to −7.7 eV, so that isn't given as a value.", "Within 1.5 eV of the Fermi level the density of states, per eV and atom and averaged over about 0.1 eV, is highest (1.01) at the upper end of that range. Within 1.5 eV of the Fermi level it is lowest (0.043) at −0.15 eV."]}, "run_times": {"this_property": ["Our DFT code, r²SCAN+rVV10 single point with density of states (10 atoms, 180 k-points, 1,008-point k-mesh for the density of states): 28 s on 16 vCPUs (AMD EPYC)."]}}